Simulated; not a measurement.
{"formula": "Ta6RuRh5", "space_group": "Immm", "property": "plasma frequency and Fermi velocity", "method": {"name": "r²SCAN", "program": "The DFT code and BoltzTraP2 26.3.1", "known_error": "In our tests on 28 metals, its plasma frequencies missed the measured ones by 13% in the median and were mostly too high, most of all in the magnets Fe and FeSn, at 1.7 and 2.6 times the measured."}, "notes": ["BoltzTraP2 interpolated the bands from 3312 irreducible k-points. The sums over the Fermi surface are at 300 K, without spin–orbit coupling. The plasma frequency is Drude's, unscreened. All electrons are taken to have one mean free path λ, which isn't calculated. Correlations that make electrons heavier are left out."], "structure": {"cell": {"a": 4.076, "b": 7.546, "c": 12.203}, "sites": [["Ta", "4g", 0, 0.2451, 0], ["Ta", "8l", 0, 0.2528, 0.334], ["Ru", "2b", 0, 0.5, 0.5], ["Rh", "2c", 0.5, 0.5, 0], ["Rh", "4i", 0, 0, 0.1712], ["Rh", "4j", 0.5, 0, 0.3353]], "relaxed_in": "r²SCAN", "starting_structure": "a calculated one from the Alexandria database"}, "values": {"plasma_frequency_eV": 5.88, "rms_fermi_velocity_1e5_m_per_s": 5.26, "resistivity_times_mean_free_path_1e-16_ohm_m2": 8.17, "lowest_plasma_frequency_eV": 4.99, "highest_plasma_frequency_eV": 6.52, "resistivity_times_mean_free_path_along_best_axis_1e-16_ohm_m2": 6.86, "resistivity_times_mean_free_path_along_worst_axis_1e-16_ohm_m2": 10.3}, "ground_state": {"method": "r²SCAN", "program": "dft", "energy_above_hull_meV_per_atom": 46, "magnetic_order": "none"}, "notes_on_the_results": {"notes": ["The plasma frequency is 6.52 eV along a, 6.03 along c and 4.99 along b, with a root mean square of 5.88. On their own k-mesh, these sums have 0.75 states per eV and atom at the Fermi level.", "The resistivity times λ is 6.86 × 10⁻¹⁶ Ω m² along a, 8.04 along c and 10.3 along b, with a harmonic mean of 8.17."]}, "run_times": {"this_property": ["r²SCAN single point with band energies, 13 runs (12 atoms, 288 k-points): from 9 s (bands at 77 k-points) to 57 s (bands at 828 k-points) on 16 vCPUs (AMD EPYC), summing to 6.9 min.", "BoltzTraP2, band interpolation and Boltzmann transport, 4 runs (12 atoms): from 7 s (11 bands, 77 irreducible k-points) to 19 s (12 bands, 1,272 irreducible k-points) on 4 vCPUs (AMD EPYC), summing to 43 s.", "BoltzTraP2, band interpolation and Boltzmann transport (12 atoms, 12 bands, 3,312 irreducible k-points): 55 s on 32 vCPUs (AMD EPYC).", "Together these used 2.4 vCPU-hours."]}}